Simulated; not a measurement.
{"formula": "Ti6Pt5Ga", "space_group": "C2/m", "property": "Bader charges", "method": {"name": "r²SCAN, with Bader's analysis of the density", "program": "our DFT code", "known_error": "In our tests on over 100 crystals, our DFT code's and VASP's mean charges of an element differed by 0.01 e in the median, and by about 0.3 e at most, in perchlorates, where our DFT code's match a calculation with all the electrons."}, "notes": ["Sites are numbered by element in the order of the structure's list, and are given only where an element's atoms differ by 0.05 e or more.", "A Bader charge is not an oxidation state: in a salt it's usually smaller, and in an alloy it also counts how the atoms share the space.", "Our own script averages the atoms' charges, and gives any maximum of the density on a bond between two like atoms of a non-metal or metalloid to those atoms.", "Electrons between the atoms, as in an electride, count as an atom's unless the density has a maximum there.", "The values leave out spin–orbit coupling.", "The remaining notes are on the crystal's structure and ground state.", "r²SCAN can give a metal moments that are too large, or that the real one lacks, and can choose the wrong order."], "values": {"mean_charges_e": {"Ti": 1.35, "Pt": -1.53, "Ga": -0.44}, "charges_of_unlike_sites_e": {"Pt1": -1.66, "Pt2": -1.42, "Pt3": -1.58}, "mean_basin_volumes_Å3": {"Ti": 10.1, "Pt": 21.6, "Ga": 16.4}}, "structure": {"cell": {"a": 13.69, "b": 5.615, "c": 4.813, "beta": 90.96}, "sites": [["Ti", "4g", 0, 0.2484, 0], ["Ti", "8j", 0.1684, 0.2495, 0.6689], ["Pt", "2c", 0, 0, 0.5], ["Pt", "4i", 0.165, 0, 0.1692], ["Pt", "4i", 0.335, 0, 0.8338], ["Ga", "2d", 0, 0.5, 0.5]], "relaxed_in": "r²SCAN", "starting_structure": "a calculated one from the Alexandria database"}, "ground_state": {"method": "r²SCAN", "program": "our DFT code", "energy_above_hull_meV_per_atom": 22, "magnetic_order": "antiferromagnetic"}, "run_times": {"this_property": ["Our DFT code, r²SCAN single point with Bader charges (24 atoms, 288 k-points, spin-polarised): 1.8 min on 16 vCPUs (AMD EPYC)."]}}